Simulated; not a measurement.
{"formula": "Cu2Al2TeSe3", "space_group": "C2", "property": "point defect", "of": {"defect": "Te on Se's site", "site": ["Se", "4c", 0.25, 0.2647, 0.746]}, "method": {"name": "HSE06 supercell at one k-point, with the atoms held where r²SCAN left them after a search in PBEsol, and corrected for its size", "program": "VASP 6.6.1, with our DFT code for the band gap and the permittivities, and pydefect 0.10.1 for the correction", "known_error": "This sort of defect wasn't checked systematically, but donors' levels deeper than 0.1 eV were 0.3 eV from measured ones on average, and anion vacancies' 0.5 eV."}, "notes": ["An electron that might trap itself beside it wasn't sought. Only the nearest neighbours are listed, so longer bonds may be left out.", "The remaining notes are on the crystal's structure and ground state.", "r²SCAN puts Cu's and Ag's filled d levels too high, so such a compound's gap is typically 0.6 to 1.1 eV too narrow, and can close."], "structure": {"cell": {"a": 12.59, "b": 5.707, "c": 5.71, "beta": 116.33}, "sites": [["Cu", "4c", 0.1308, 0, 0.8678], ["Al", "4c", 0.1294, 0.5241, 0.3908], ["Te", "2a", 0, 0.2559, 0], ["Se", "2b", 0, 0.7636, 0.5], ["Se", "4c", 0.25, 0.2647, 0.746]], "relaxed_in": "r²SCAN", "starting_structure": "a calculated one from the Open Quantum Materials Database"}, "values": {"host_band_gap_eV": 2.09, "stable_charges": [0], "transition_levels": []}, "ground_state": {"method": "r²SCAN", "program": "our DFT code", "energy_above_hull_meV_per_atom": 16, "magnetic_order": "none"}, "notes_on_the_results": {"notes": ["Charges from +2 to −2 were calculated, in a supercell of 48 atoms whose images lie 10.7 Å apart. There, at one mean-value k-point, away from Γ, VASP relaxed 16 defect structures with PBEsol, and then, with r²SCAN, the best at each charge that the defect held. A relaxation stops, often at its first step in the second functional, once it is predicted to gain under 4 meV more in the first or 8 meV in the second, and that gain is counted. One that runs out of steps may have up to 50 meV left. The size correction (after Kumagai and Oba) uses a static permittivity of 9.1 to 9.6 by axis. Of two sites it is on the one that is lowest at a charge of 0, by 0.09 eV in PBEsol. Its other charges were started only there, and on another site its levels may differ.", "VASP then ran HSE06 on one of the defect's structures and on the perfect cell, with the atoms held. Those are the states that were stable in r²SCAN or might become so, and the hybrid hasn't tested any other charge. The valence-band top is the perfect cell's highest level, moved by r²SCAN's step from its k-point to the true top, and the gap of 2.1 eV is HSE06's by our DFT code. These values leave out spin–orbit coupling, which narrows the ground state's gap by 0.04 eV.", "The defect is neutral at every Fermi level, with no level found in the gap. No positive state was found to be stable in the gap. No negative state was found to be stable in the gap.", "Counting from the valence-band top, the study from r²SCAN's energies, in the same gap, has no level in the gap.", "At a charge of 0, it has 2 Cu at 2.56 Å and 2 Al at 2.59 Å, where Se had 2 Al at 2.42 Å and 2 Cu at 2.44 Å."]}, "run_times": {"this_property": ["Our DFT code, r²SCAN single point (8 atoms, 48 k-points): 7 s on 4 vCPUs (Intel Xeon 6975P-C).", "Our DFT code, HSE06 single point with band energies (8 atoms, 75 k-points, bands at 2 k-points): 97 s on 16 vCPUs (AMD EPYC).", "Our DFT code, r²SCAN single point with band energies (8 atoms, 5×5×5 k-mesh, bands at 4 k-points): 20 s on 4 vCPUs (AMD EPYC).", "Our DFT code, r²SCAN DFPT Γ-point phonons, permittivity and Born charges with their ground state (8 atoms, 128 k-points, further k-points of its own for the field's response): 79 s on 16 vCPUs (AMD EPYC).", "pydefect, finite-size charge corrections, 12 runs: 2 to 3 s each on 4 vCPUs (AMD EPYC), summing to 26 s.", "Its runs, timed or not, include those on the perfect crystal, and the semilocal search for the defect's structures."]}}